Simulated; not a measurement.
{"formula": "Tl2InTaCl8", "space_group": "P2/m", "property": "effective masses", "method": {"name": "r²SCAN+rVV10 without spin–orbit coupling or phonons, as the bare bands' conductivity masses, averaged over each edge's carriers at 300 K", "program": "The DFT code and BoltzTraP2 26.3.1", "known_error": "In our tests against HSE06 with spin–orbit coupling, r²SCAN's mean masses were 8% off for the electrons of 12 semiconductors and 13% off for the holes of nine, which were mostly too light."}, "notes": ["A carrier's mass is the harmonic mean over directions.", "The distance to the next band is the least at one k-point, among the states within 0.1 eV of the edge.", "Spin–orbit coupling on its heavy atoms can change the masses markedly.", "Coordinates of k are in the reciprocal axes of the conventional cell."], "caution": "The crystal's structure or ground state is in some doubt; see the notes after the results.", "structure": {"cell": {"a": 5.784, "b": 8.556, "c": 7.647, "beta": 85.68}, "sites": [["Tl", "2i", 0, 0.2481, 0], ["In", "1g", 0.5, 0, 0.5], ["Ta", "1h", 0.5, 0.5, 0.5], ["Cl", "2m", 0.2036, 0, 0.1986], ["Cl", "2n", 0.3271, 0.5, 0.2312], ["Cl", "4o", 0.2427, 0.302, 0.6082]], "relaxed_in": "r²SCAN+rVV10", "starting_structure": "a calculated one from the Alexandria database"}, "values": {"electron_mass_mₑ": 0.93, "electron_masses_by_direction_mₑ": {"along b": 0.37, "at 17° from [10−1]": 2.3, "along [101]": 8.0}, "electron_density_of_states_mass_mₑ": 1.9, "effective_density_of_conduction_states_at_300_K_per_cm3": 6.5e+19, "conduction_bottom_at": "zone-boundary point k = (0.5, 0.5, 0)", "distance_to_the_next_conduction_band_eV": 0.0, "hole_mass_mₑ": 0.63, "hole_masses_by_direction_mₑ": {"along b": 0.23, "at 14° from [101]": 3.0, "at 21° from the normal to the bc plane": 22}, "hole_density_of_states_mass_mₑ": 2.1, "effective_density_of_valence_states_at_300_K_per_cm3": 7.6e+19, "valence_top_at": "zone-boundary point k = (0.5, 0.5, 0)", "distance_to_the_next_valence_band_eV": 1.05}, "ground_state": {"method": "r²SCAN+rVV10", "program": "dft", "energy_above_hull_meV_per_atom": 111, "magnetic_order": "none"}, "notes_on_the_results": {"notes": ["The remaining notes are on the crystal's structure and ground state.", "The crystal's strongest bonds, judged by their lengths, formed layers before its relaxation, and now form a three-dimensional network.", "At its size, the gap in r²SCAN+rVV10 is typically 20 to 40% too narrow, by our tests, and can be under half the real one."]}, "run_times": {"this_property": ["r²SCAN+rVV10 single point with band energies, 6 runs (12 atoms, 72 k-points): from 10 s (bands at 48 k-points) to 32 s (bands at 320 k-points) on 16 vCPUs (Intel Xeon), summing to 1.9 min.", "BoltzTraP2, band interpolation and Boltzmann transport (12 atoms, 4 bands, 806 irreducible k-points): 28 s on 4 vCPUs (AMD EPYC).", "Together these used 33 vCPU-minutes."]}}